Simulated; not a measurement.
{"material": "amorphous SiO₂/largely crystalline HfO₂ with an oxide layer of 75% Sc and 25% In", "family": "dipole layers between amorphous silica and largely crystalline hafnia", "design": {"dopant": "Sc", "codopant": "In", "share": 25}, "added_cations_1e14_per_cm2": {"In": 1.81, "Sc": 5.44}, "method": "Learned potentials made this structure. NEP89 quenched the two films, and PET-MAD relaxed them, and then, with every mass set to 25 u, melted the middle of the stack at 5000 K, held it at 3200 K for 4.5 ps, cooled it to 1400 K in 9 ps and then to 100 K, and relaxed it. r²SCAN at 500 eV (PAW, Γ point, dipole correction) then relaxed it for up to 12 steps, towards 0.12 eV/Å. Atoms tagged 0 stayed where the potentials put them, and those tagged 2 moved as one body. The undoped stacks' and crystalline oxides' values were calculated beforehand in the DFT code, with the same PAW files. A threshold shift is the vacuum step of a blank, which is the same stack with a layer of HfO₂, less this stack's.", "check_against_measurements": "This method missed its check: for six elements, differences between mean shifts were 0.32 V off, where 0.25 was allowed and predicting no change gives 0.44. That supports a large change's direction, and not its size. The other quantities are unchecked. No measured shift was compared for In. Measured with Sc alone, in other stacks: −0.05 V for a whole film of its oxide, with fixed charge taken out (Adachi et al., ECS Transactions 11(4), 157, 2007).", "limits": "There is no silicon channel, gate metal or fixed charge, and the layer was put at the interface by hand. The potentials have no explicit long-range electrostatics. PET-MAD's energies favour large dipoles more than r²SCAN's do, so it probably exaggerates differences between layers. The slab's free faces can set its gap. The melt's height is fixed by an assumed volume for each oxide, which the added thickness mostly repeats.", "note": "This is one small glass. Its step scatters from glass to glass by 0.6 to 1.2 V, depending on the layer, so only the mean of many is a prediction. A state's shares are as the DFT code divides it among the atoms, and another division would give other shares.", "zero_of_the_shifts": "The blank only adds HfO₂ to HfO₂, which should shift nothing, yet its vacuum step lies 0.26 ± 0.05 V from that of the stack with no layer, for an unknown cause. So the zero of these shifts is unsure by about that much, and those from the blank were mostly more negative than the measured ones. This layer's mean shift is negative from the blank and positive from the stack with no layer, so the calculation doesn't show which way it moves a threshold.", "threshold_shift_of_all_cells_V": {"mean": -0.006, "standard_error": 0.071, "cells": 124, "mean_from_the_stack_with_no_layer": 0.261}, "r2SCAN": {"vacuum_step_hafnia_less_silica_eV": 0.031, "slab_gap_eV": 2.902, "highest_filled_state_shares": {"O": 0.94, "Si": 0.0, "Hf": 0.05, "Sc": 0.01, "In": 0.0}, "lowest_empty_state_shares": {"O": 0.51, "Si": 0.03, "Hf": 0.01, "Sc": 0.04, "In": 0.4}, "threshold_shift_V": -1.653, "largest_force_left_eV_per_angstrom": 0.097, "dopants": {"In": {"effective_coordination_number": 4.12, "oxygen_bond_angstrom": 2.086, "share_of_its_oxygens_on_Si": 0.38, "share_of_its_oxygens_on_Hf": 0.25}, "Sc": {"effective_coordination_number": 4.99, "oxygen_bond_angstrom": 2.086, "share_of_its_oxygens_on_Si": 0.24, "share_of_its_oxygens_on_Hf": 0.68}}, "Si_O_Si_bridges": 45, "oxygens_on_one_Si": 6, "O_O_bonds": 0}, "structure_from_the_learned_potentials": {"cell_angstrom": [10.5, 10.5, 29.0], "elements": "O Si O Si O O O Si Si Si Si O O O O O O O Si O O O O O O O O Si Si O O O Si Si Si Si O O O O O Si O Si Si O O Si O O O Si Si Si O O Si O O O O O O O O O O Si Si O O Si O O O O Hf O Hf O Hf O O O O O O O Hf O O O O Hf O Hf Hf Hf Hf Hf O O O O O O O O Hf Hf O O O O O O O O Hf Hf O O Hf O Hf O O Hf O Hf O Hf O O Hf O Hf O Hf Hf O Hf O O Sc In O O O Sc Sc O O Sc O O O Sc In O O Sc O O", "tags": "11100011011101111000110011011101001011001111000111100000000100000100000112211211111112122112122122112222121111211122211212222222211211212212112211111111111111111111", "positions_angstrom": [[7.82, 4.715, 17.628], [2.732, 2.279, 14.122], [6.405, 2.586, 10.0], [8.991, 2.382, 6.598], [5.299, 9.043, 7.497], [9.316, 6.219, 5.512], [0.577, 2.316, 11.574], [7.825, 0.484, 11.685], [4.609, 7.704, 8.08], [1.483, 3.705, 11.649], [5.511, 2.012, 11.252], [2.049, 0.343, 10.8], [9.418, 9.768, 7.86], [8.254, 1.576, 12.819], [6.888, 5.674, 9.903], [2.581, 3.348, 12.827], [4.274, 5.194, 9.854], [3.86, 3.095, 8.386], [1.38, 1.75, 6.957], [6.755, 5.609, 5.505], [2.224, 3.035, 15.461], [4.882, 7.631, 9.681], [10.026, 8.776, 5.511], [5.055, 3.831, 6.246], [5.928, 2.847, 12.618], [8.496, 1.018, 10.294], [8.08, 2.36, 7.952], [5.432, 6.232, 10.374], [9.708, 5.828, 11.784], [10.099, 7.397, 12.202], [10.437, 7.407, 7.71], [6.184, 0.526, 11.584], [5.292, 5.45, 6.178], [2.692, 6.386, 6.529], [2.9, 1.164, 9.678], [8.342, 5.941, 9.138], [5.42, 6.467, 12.004], [9.567, 5.629, 10.139], [0.071, 2.704, 6.871], [8.96, 0.892, 5.894], [2.063, 4.015, 10.131], [1.127, 0.859, 12.002], [0.526, 4.917, 12.135], [9.819, 8.861, 11.625], [9.948, 10.167, 6.362], [8.339, 5.241, 7.697], [8.464, 3.611, 5.679], [7.441, 1.603, 9.201], [8.328, 9.451, 11.908], [0.246, 10.009, 12.379], [4.753, 5.582, 14.593], [4.161, 2.634, 6.864], [5.199, 0.071, 8.012], [8.218, 5.172, 6.078], [0.951, 0.298, 6.359], [2.693, 2.35, 6.192], [10.4, 7.28, 6.079], [2.547, 5.174, 7.622], [3.906, 0.121, 8.991], [10.288, 8.836, 10.086], [8.208, 7.57, 8.979], [5.4, 6.366, 7.545], [3.919, 6.022, 5.495], [6.625, 0.3, 8.72], [1.715, 1.569, 8.521], [3.955, 1.956, 10.768], [4.995, 1.237, 6.886], [9.597, 8.398, 8.71], [3.162, 4.442, 8.95], [3.12, 7.67, 7.423], [1.366, 6.71, 5.678], [7.15, 2.453, 13.699], [7.663, 0.934, 17.832], [1.738, 9.692, 23.501], [1.739, 6.194, 23.505], [10.248, 0.728, 17.674], [3.9, 4.495, 19.295], [1.736, 2.691, 23.501], [6.574, 9.619, 18.087], [10.487, 6.285, 19.698], [4.033, 0.816, 19.258], [10.132, 6.355, 16.116], [4.936, 0.291, 17.432], [5.263, 6.173, 19.838], [10.436, 4.478, 17.762], [4.143, 4.444, 21.492], [7.915, 6.164, 19.704], [9.392, 4.449, 21.49], [2.889, 7.942, 23.077], [5.33, 9.711, 19.809], [0.03, 9.708, 19.887], [9.396, 7.941, 21.492], [2.257, 1.226, 18.303], [2.885, 0.942, 23.074], [6.664, 0.944, 21.688], [0.955, 6.376, 17.756], [0.303, 9.692, 21.972], [5.554, 6.193, 21.976], [3.767, 7.848, 19.43], [9.104, 7.943, 19.447], [9.389, 0.948, 21.489], [1.418, 4.444, 21.687], [9.429, 9.696, 23.44], [9.427, 2.696, 23.441], [8.048, 2.764, 19.735], [9.431, 6.193, 23.447], [2.545, 3.864, 17.941], [10.284, 8.21, 17.78], [1.301, 9.841, 18.26], [9.044, 4.418, 19.366], [6.668, 4.445, 21.686], [2.803, 9.692, 19.677], [0.096, 2.635, 19.572], [5.035, 7.874, 17.781], [4.139, 0.943, 21.491], [6.99, 6.193, 23.504], [4.18, 9.694, 23.449], [2.49, 6.199, 16.345], [8.667, 0.805, 16.115], [8.135, 0.944, 23.073], [2.323, 7.94, 14.122], [4.18, 6.191, 23.445], [8.139, 7.943, 23.075], [1.423, 7.943, 21.685], [2.885, 4.441, 23.075], [6.987, 2.695, 23.502], [6.67, 7.942, 21.687], [5.55, 2.695, 21.975], [6.989, 9.692, 23.502], [9.012, 1.056, 19.419], [9.679, 9.706, 15.208], [5.551, 9.692, 21.976], [9.682, 2.612, 16.071], [7.998, 9.684, 19.589], [0.3, 2.694, 21.972], [2.281, 8.032, 17.997], [8.137, 4.444, 23.075], [1.414, 0.943, 21.685], [0.904, 2.647, 17.573], [0.302, 6.194, 21.976], [4.759, 2.653, 19.742], [6.489, 6.162, 18.182], [4.145, 7.949, 21.494], [4.177, 2.693, 23.444], [8.774, 7.924, 16.042], [1.11, 9.548, 14.505], [7.211, 9.647, 16.104], [7.69, 7.813, 17.832], [4.119, 1.534, 14.407], [3.309, 8.116, 16.184], [6.779, 5.56, 13.768], [2.109, 9.793, 16.266], [4.966, 4.878, 17.59], [5.3, 0.169, 15.404], [7.607, 3.821, 14.408], [2.692, 6.116, 19.447], [6.921, 1.42, 14.934], [8.972, 4.66, 16.02], [4.145, 7.27, 13.493], [1.723, 1.013, 13.542], [4.736, 8.833, 14.842], [3.576, 4.636, 16.093], [8.343, 5.529, 12.504], [7.645, 6.422, 15.288]]}, "structure_after_r2SCAN": {"cell_angstrom": [10.5, 10.5, 29.0], "elements": "O Si O Si O O O Si Si Si Si O O O O O O O Si O O O O O O O O Si Si O O O Si Si Si Si O O O O O Si O Si Si O O Si O O O Si Si Si O O Si O O O O O O O O O O Si Si O O Si O O O O Hf O Hf O Hf O O O O O O O Hf O O O O Hf O Hf Hf Hf Hf Hf O O O O O O O O Hf Hf O O O O O O O O Hf Hf O O Hf O Hf O O Hf O Hf O Hf O O Hf O Hf O Hf Hf O Hf O O Sc In O O O Sc Sc O O Sc O O O Sc In O O Sc O O", "tags": "11100011011101111000110011011101001011001111000111100000000100000100000112211211111112122112122122112222121111211122211212222222211211212212112211111111111111111111", "positions_angstrom": [[7.636, 4.521, 17.36], [2.624, 2.165, 13.954], [6.324, 2.581, 9.936], [8.991, 2.382, 6.598], [5.299, 9.043, 7.497], [9.316, 6.219, 5.512], [0.494, 2.294, 11.418], [7.727, 0.426, 11.619], [4.609, 7.704, 8.08], [1.396, 3.682, 11.568], [5.428, 1.995, 11.185], [1.979, 0.277, 10.745], [9.418, 9.768, 7.86], [8.151, 1.459, 12.8], [6.882, 5.655, 9.854], [2.496, 3.282, 12.707], [4.274, 5.186, 9.835], [3.86, 3.095, 8.386], [1.38, 1.75, 6.957], [6.755, 5.609, 5.505], [2.058, 2.877, 15.282], [4.88, 7.627, 9.67], [10.026, 8.776, 5.511], [5.055, 3.831, 6.246], [5.85, 2.832, 12.528], [8.455, 1.046, 10.288], [8.08, 2.36, 7.952], [5.439, 6.217, 10.333], [9.637, 5.787, 11.78], [9.966, 7.374, 12.192], [10.437, 7.407, 7.71], [6.093, 0.504, 11.488], [5.292, 5.45, 6.178], [2.692, 6.386, 6.529], [2.859, 1.119, 9.672], [8.342, 5.941, 9.138], [5.416, 6.435, 11.94], [9.561, 5.619, 10.123], [0.071, 2.704, 6.871], [8.96, 0.892, 5.894], [2.018, 4.048, 10.081], [0.999, 0.831, 11.887], [0.462, 4.885, 12.107], [9.702, 8.816, 11.564], [9.948, 10.167, 6.362], [8.339, 5.241, 7.697], [8.464, 3.611, 5.679], [7.411, 1.62, 9.191], [8.182, 9.368, 11.736], [0.057, 10.032, 12.26], [4.558, 5.444, 14.369], [4.161, 2.634, 6.864], [5.199, 0.071, 8.012], [8.218, 5.172, 6.078], [0.951, 0.298, 6.359], [2.693, 2.35, 6.192], [10.4, 7.28, 6.079], [2.547, 5.174, 7.622], [3.906, 0.121, 8.991], [10.312, 8.778, 10.072], [8.208, 7.57, 8.979], [5.4, 6.366, 7.545], [3.919, 6.022, 5.495], [6.625, 0.3, 8.72], [1.715, 1.569, 8.521], [3.871, 1.954, 10.726], [4.995, 1.237, 6.886], [9.597, 8.398, 8.71], [3.162, 4.442, 8.95], [3.12, 7.67, 7.423], [1.366, 6.71, 5.678], [7.026, 2.373, 13.62], [7.478, 0.749, 17.553], [1.52, 9.514, 23.203], [1.52, 6.016, 23.207], [10.057, 0.555, 17.394], [3.73, 4.328, 19.019], [1.518, 2.514, 23.203], [6.389, 9.454, 17.815], [10.286, 6.123, 19.411], [3.837, 0.646, 18.976], [9.964, 6.191, 15.818], [4.747, 0.125, 17.158], [5.069, 6.01, 19.527], [10.25, 4.314, 17.482], [3.925, 4.266, 21.194], [7.71, 5.989, 19.408], [9.174, 4.272, 21.192], [2.67, 7.765, 22.779], [5.128, 9.524, 19.508], [-0.178, 9.53, 19.593], [9.178, 7.764, 21.194], [2.067, 1.068, 18.034], [2.667, 0.765, 22.776], [6.445, 0.767, 21.39], [0.774, 6.207, 17.498], [0.084, 9.514, 21.674], [5.335, 6.016, 21.678], [3.572, 7.673, 19.144], [8.897, 7.768, 19.163], [9.171, 0.771, 21.191], [1.2, 4.266, 21.389], [9.211, 9.518, 23.142], [9.209, 2.519, 23.143], [7.842, 2.585, 19.44], [9.212, 6.016, 23.149], [2.348, 3.712, 17.694], [10.079, 8.041, 17.488], [1.111, 9.681, 17.997], [8.837, 4.235, 19.084], [6.449, 4.268, 21.388], [2.612, 9.524, 19.394], [-0.11, 2.466, 19.29], [4.814, 7.702, 17.462], [3.921, 0.766, 21.193], [6.772, 6.016, 23.206], [3.962, 9.517, 23.151], [2.312, 6.056, 16.084], [8.52, 0.635, 15.867], [7.916, 0.767, 22.775], [2.119, 7.779, 13.837], [3.962, 6.014, 23.147], [7.921, 7.765, 22.777], [1.204, 7.766, 21.387], [2.667, 4.264, 22.777], [6.768, 2.518, 23.204], [6.452, 7.765, 21.389], [5.331, 2.517, 21.677], [6.77, 9.515, 23.204], [8.811, 0.881, 19.139], [9.509, 9.532, 14.942], [5.332, 9.515, 21.678], [9.541, 2.439, 15.784], [7.793, 9.512, 19.321], [0.082, 2.516, 21.674], [2.066, 7.87, 17.739], [7.919, 4.267, 22.777], [1.196, 0.765, 21.387], [0.729, 2.486, 17.307], [0.084, 6.017, 21.678], [4.567, 2.479, 19.45], [6.317, 5.986, 17.861], [3.926, 7.772, 21.196], [3.958, 2.516, 23.146], [8.618, 7.768, 15.807], [0.958, 9.393, 14.308], [7.031, 9.498, 15.808], [7.485, 7.666, 17.566], [4.021, 1.447, 14.175], [3.153, 7.953, 15.977], [6.596, 5.446, 13.642], [1.971, 9.652, 16.029], [4.79, 4.699, 17.304], [5.15, 0.023, 15.168], [7.497, 3.741, 14.281], [2.5, 5.942, 19.135], [6.727, 1.36, 14.827], [8.843, 4.488, 15.787], [3.971, 7.149, 13.307], [1.598, 0.942, 13.405], [4.539, 8.71, 14.597], [3.393, 4.482, 15.852], [8.264, 5.45, 12.446], [7.383, 6.291, 15.176]]}, "run_times": ["melt and quench of 2 cells with the learned potential PET-MAD, 64 runs (164 atoms): 2,433 to 5,319 s each on 4 vCPUs (AMD EPYC, Intel Xeon).", "r²SCAN relaxation, 126 runs (164 atoms): 102 to 1,076 s each on 16 vCPUs (AMD EPYC, Intel Xeon).", "HSE06 single point, 4 runs (164 atoms): 652 to 1,494 s each on 16 vCPUs (AMD EPYC, Intel Xeon)."]}